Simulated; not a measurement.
{"formula": "InNbO4", "space_group": "P2/c", "property": "relaxed structure and ground state", "method": {"name": "vdW-DF3-opt2", "program": "VASP 6.6.1", "in_general": "The crystal is relaxed with density functional theory in VASP, a plane-wave PAW code, using vdW-DF3-opt2, a nonlocal van der Waals functional, with spin. DFT starts from a learned potential's guess (PET-MAD or PET-OMat) where that lies near the starting structure, and from the starting structure too where the guess goes far. A few collinear magnetic orders are tried wherever a moment survives, and the relaxation keeps the starting symmetry unless such an order lowers it. All this is at 0 K, for perfectly ordered crystals, without zero-point energy, spin–orbit coupling or a Hubbard U. VASP gives the energies, forces and stresses, and our own optimiser moves the atoms and the cell, with the stress corrected for the finite cutoff."}, "structure": {"cell": {"a": 4.864, "b": 5.821, "c": 5.168, "beta": 91.01}, "sites": [["In", "2e", 0, 0.1813, 0.25], ["Nb", "2f", 0.5, 0.6772, 0.25], ["O", "4g", 0.2412, 0.1184, 0.5988], ["O", "4g", 0.2849, 0.3985, 0.0617]], "relaxed_in": "vdW-DF3-opt2", "starting_structure": "a measured one from the Crystallography Open Database", "before_relaxation": {"space_group": "P2/c", "cell": {"a": 4.835, "b": 5.771, "c": 5.144, "beta": 91.13}, "sites": [["In", "2e", 0, 0.1825, 0.25], ["Nb", "2f", 0.5, 0.6779, 0.25], ["O", "4g", 0.24, 0.118, 0.599], ["O", "4g", 0.283, 0.398, 0.062]]}}, "values": {"volume_Å3_per_atom": 12.19, "density_g_per_cm3": 6.17, "formation_energy_eV_per_atom": -2.429, "band_gap_eV": 3.2, "least_direct_gap_eV": 3.35, "magnetic_order": "none"}, "measured": ["Measured at an unlisted temperature: a = 4.835 Å, b = 5.771 Å, c = 5.144 Å and β = 91.13° (Brixner and Chen, Materials Research Bulletin 15, 607, 1980; COD 1524100). The relaxed volume is 1.9% larger. In the measured cell, the relaxed fractional coordinates put every atom within 0.01 Å of its measured place."], "notes_on_the_results": {"notes": ["Relaxed InNbO₄: space group P2/c, 12 atoms in the primitive cell, 12.19 Å³ per atom, 6.17 g/cm³", "Neighbours: In has 6 O (2 at 2.12, 2 at 2.16 and 2 at 2.25 Å) [InO₆ octahedron, angles 78 to 107°]. Nb has 6 O (2 at 1.89, 2 at 1.99 and 2 at 2.15 Å) [NbO₆ octahedron, uneven bonds, angles 74 to 102°]. O1 has 1 Nb at 1.89 Å and 2 In at 2.16 and 2.25 Å. O2 has 2 Nb at 1.99 and 2.15 Å and 1 In at 2.12 Å. The shortest Nb–Nb distance is 3.31 Å, In–In 3.34 Å and In–Nb 3.61 Å.", "Formation energy: −2.429 eV per atom, from tetragonal In (space group I4/mmm), bcc Nb (space group Im-3m) and O₂ molecules.", "Magnetism: no moments survive from a start with parallel spins.", "Band gap (vdW-DF3-opt2): 3.20 eV, indirect, from a point near k = (0.32, 0, −0.25) to a point near k = (0.17, 0, 0.49). The least direct gap is 3.35 eV, at the zone-boundary point k = (0, 0.5, 0). Here k is in the reciprocal axes of the conventional cell."]}, "run_times": {"this_calculation": ["VASP, vdW-DF3-opt2 single point, 2 runs (12 atoms): 96 s (36 k-points, spin-polarised, light settings) and 2.1 min (150 k-points) on 16 vCPUs (AMD EPYC).", "The learned potential PET-OMat, finite-difference Hessian to precondition DFT's relaxation (12 atoms): 14 s on 4 vCPUs (AMD EPYC).", "VASP, vdW-DF3-opt2 relaxation (12 atoms, 36 k-points, 3 steps): 1.8 min on 16 vCPUs (AMD EPYC).", "VASP, vdW-DF3-opt2 single point with band energies (12 atoms, 72 k-points, bands at 253 k-points): 5.8 min on 16 vCPUs (AMD EPYC).", "Together these used 3.0 vCPU-hours."]}}